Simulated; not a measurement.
{"formula": "RbBe2PuCl8", "space_group": "R-3", "property": "effective masses", "method": {"name": "r²SCAN+rVV10 without spin–orbit coupling or phonons, as the bare bands' conductivity masses, averaged over each edge's carriers at 300 K", "program": "The DFT code and BoltzTraP2 26.3.1"}, "notes": ["A carrier's mass is the harmonic mean over directions.", "The distance to the next band is the least at one k-point, among the states within 0.1 eV of the edge.", "The masses are averaged over magnetic domains.", "A density-of-states mass is that of one band with both spins which would hold as many carriers.", "The moments are held in their order, which a real crystal may have lost at 300 K. Another order, even of nearly the same energy, can halve or double a heavy mass.", "Values are capped at 50 mₑ. A heavier mass is only rough, and the interpolation's noise can make it far too light.", "In reality an actinide's 5f bands are much changed by spin–orbit coupling and by correlation, which are left out, so the figures for any edge that is made of them are only a rough guide.", "Coordinates of k are in the reciprocal axes of the conventional cell.", "The remaining notes are on the crystal's structure and ground state.", "A partly filled 5f shell has several states in r²SCAN, and a calculation can end in one that is up to 0.1 eV per atom above the lowest, with another gap and another ranking of the magnetic orders.", "r²SCAN puts the filled 5f levels of plutonium too high and the empty ones too low, so the real gap may be much wider than r²SCAN's, as it was by 1.5 to 2 eV in our tests of three dioxides.", "With spin–orbit coupling a gap in r²SCAN+rVV10 is usually too narrow, so it needn't be nearer the real one than the gap without.", "r²SCAN+rVV10 can choose the wrong magnetic order, or give one to a crystal that really has none."], "caution": "Some of these results are doubtful; see the notes after them.", "values": {"electron_mass_mₑ": 35, "electron_masses_by_direction_mₑ": {"in the ab plane": 24, "along c": "over 50"}, "electron_density_of_states_mass_mₑ": 13, "effective_density_of_conduction_states_at_300_K_per_cm3": 1.2e+21, "conduction_bottom_at": "zone-boundary point k = (0, 0.5, 1)", "distance_to_the_next_conduction_band_of_its_spin_eV": 0.0, "distance_to_the_conduction_bottom_of_the_other_spin_eV": 1.65, "hole_mass_mₑ": "over 50", "hole_masses_by_direction_mₑ": {"in the ab plane": "over 50", "along c": "over 50"}, "hole_density_of_states_mass_mₑ": 17, "effective_density_of_valence_states_at_300_K_per_cm3": 1.8e+21, "valence_top_at": "zone-boundary point k = (0, 0.5, 1)", "distance_to_the_next_valence_band_of_its_spin_eV": 0.2, "distance_to_the_valence_top_of_the_other_spin_eV": 1.2}, "structure": {"cell": {"a": 6.157, "c": 27.148}, "sites": [["Rb", "3a", 0, 0, 0], ["Be", "6c", 0, 0, 0.2547], ["Pu", "3b", 0, 0, 0.5], ["Cl", "6c", 0, 0, 0.3257], ["Cl", "18f", 0.0171, 0.3208, 0.7732]], "relaxed_in": "r²SCAN+rVV10", "starting_structure": "a calculated one from the Alexandria database"}, "ground_state": {"method": "r²SCAN+rVV10", "program": "dft", "energy_above_hull_meV_per_atom": 46, "magnetic_order": "ferromagnetic", "kind_of_order_is_decided_in_this_method": false}, "notes_on_the_results": {"notes": ["Electrons, whose edge lies at the zone-boundary point k = (0, 0.5, 1): 23.8 mₑ in the ab plane and 1100 along c, with a harmonic mean of 35.4. Their density-of-states mass, that of one band with both spins which would hold as many carriers as all their valleys do, is 13.0 mₑ. At the edge's own wavevector, the next band of its spin lies 0.09 eV higher. Among the states within 0.1 eV of the edge, that vertical distance falls to zero. The other spin's edge lies about 1.65 eV higher.", "Holes, whose edge lies at the zone-boundary point k = (0, 0.5, 1): 170 mₑ in the ab plane and 7400 along c, with a harmonic mean of 250. Their density-of-states mass, that of one band with both spins which would hold as many carriers as all their valleys do, is 17.0 mₑ. At the edge's own wavevector, the next band of its spin lies 0.23 eV lower. Among the states within 0.1 eV of the edge, that vertical distance falls to about 0.20 eV. The other spin's edge lies about 1.20 eV lower.", "The gap of these bands, 1.04 eV, is well under HSE06's, 3.63, so their edges may be other states than the real ones, or have other shapes.", "The remaining notes are on the crystal's structure and ground state.", "The ground state's moments on plutonium are the spins alone, without the orbital moments that spin–orbit coupling brings. The real moments on plutonium, and their order, may be quite different, or they may vanish.", "The magnetic order is undecided, since the lowest states are too close to rank with confidence.", "The gap depends on the order: in r²SCAN+rVV10 and on the same k-points, another state, with opposed spins and no net moment, has a gap that is 0.05 eV wider.", "A distortion to a lower symmetry strains the crystal by up to 0.3% and shifts atoms by up to 0.01 Å, which is averaged out in the structure that is given."], "on_the_method": {"known_error": "We have no test on magnets or on bands as narrow as its electrons' and holes', whose masses depend strongly on the functional, and whose real carriers often hop as small polarons."}}, "run_times": {"this_property": ["r²SCAN+rVV10 single point with band energies, 4 runs (12 atoms, 140 k-points, spin-polarised): from 56 s (bands at 114 k-points) to 2.1 min (bands at 320 k-points) on 16 vCPUs, summing to 5.9 min.", "BoltzTraP2, band interpolation and Boltzmann transport (12 atoms, 5 bands, 168 irreducible k-points): 3 s on 4 vCPUs (AMD EPYC).", "Together these used 94 vCPU-minutes."]}}